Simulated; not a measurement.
{"formula": "C4H14F5N2Sc", "space_group": "Ibam", "property": "band gap under pressure", "method": {"name": "r²SCAN+rVV10, from cells of slightly less and more volume with the shape and atoms relaxed, at 0 K", "program": "dft", "known_error": "In our tests of r²SCAN on nine mostly stiff crystals without moments, the gap's dE/d ln V was on average 1.0 eV from the measured one and its dE/dP 7 meV per GPa, though a soft crystal's error per GPa can be many times that."}, "notes": ["Its molecules, chains or layers are only weakly bound to one another, so the modulus, and any slope per GPa, is rough.", "The remaining notes are on the crystal's structure and ground state.", "The gap in r²SCAN+rVV10 is typically 20 to 30% too narrow, by our tests."], "structure": {"cell": {"a": 9.098, "b": 11.274, "c": 8.245}, "sites": [["N", "8j", 0.2127, 0.2837, 0], ["H", "8j", 0.2041, 0.1936, 0], ["H", "16k", 0.0066, 0.3046, 0.1075], ["H", "16k", 0.1386, 0.5, 0.1065], ["H", "16k", 0.2309, 0.1887, 0.3967], ["Sc", "4a", 0, 0, 0.25], ["C", "8j", 0.064, 0.3373, 0], ["C", "8j", 0.0757, 0.4714, 0], ["F", "4c", 0, 0, 0], ["F", "16k", 0.1551, 0.1258, 0.2412]], "relaxed_in": "r²SCAN+rVV10", "starting_structure": "a measured one from the Crystallography Open Database"}, "values": {"gap_slope_with_pressure_meV_per_GPa": -48.3, "gap_slope_with_log_volume_eV": 1.47, "least_direct_gap_slope_with_log_volume_eV": 1.36, "hydrostatic_bulk_modulus_GPa": 30.5}, "ground_state": {"method": "r²SCAN+rVV10", "program": "dft", "energy_above_hull_meV_per_atom": 45, "band_gap_eV": 7.25, "magnetic_order": "none"}, "notes_on_the_results": {"notes": ["With 2% less and more volume (steps of 0.02 in ln V), and the shape and atoms relaxed, the pressure changes by +0.64 and −0.58 GPa, which is a bulk modulus of 30.5 GPa. Each 1% of volume changes a by 0.74%, b by 0.18% and c by 0.07%.", "The r²SCAN+rVV10 gap changes by −31 meV when squeezed and by +28 meV when stretched, so dE/d ln V is 1.47 eV and dE/dP is −48.3 meV per GPa.", "The least direct gap changes by −29 meV when squeezed and by +25 meV when stretched, so its dE/d ln V is 1.36 eV and its dE/dP is −44.4 meV per GPa."]}, "run_times": {"this_property": ["r²SCAN+rVV10 relaxation in a fixed cell, 6 runs (52 atoms, 96 k-points): from 18 s (2 steps) to 69 s (7 steps) on 16 vCPUs, summing to 3.2 min.", "r²SCAN+rVV10 single point with band energies, 3 runs (52 atoms, 3×3×3 k-mesh): from 10 s to 11 s (both of those: bands at 24 k-points) on 16 vCPUs (AMD EPYC), summing to 31 s.", "Together these used 59 vCPU-minutes."]}}